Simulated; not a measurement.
{"series": "Core levels of the products of the adsorption of H2S on bare Al₂O₃", "what_changes": "its form and face", "about": "These values are gathered from the members' own records, and the series may have further members that aren't given here. A pair of members is compared in the methods that have both. The methods disagree on it if two put it in opposite orders, each by more than any stated margin, and it's otherwise too close to tell if one is within that margin. Signs are counted likewise. A percentage is null where the mean size is within the margin. Agreement between methods doesn't show that they're right.", "quantities": [{"quantity": "S 2p3/2 binding energy from the clean face's vacuum level, in eV", "methods_and_checks": ["Plane-wave PAW DFT in VASP 6.6.1, as the difference of total energies with and without a core hole, corrected on a surface for the hole's periodic images. Each functional takes the same structure, which r²SCAN+rVV10 in our DFT code relaxed, mostly from a learned potential's proposal. Each element's binding energies are tied to one measured line, so the functionals' agreement on their size shows little, and it's their changes between members that test them. The runs have a frozen core, and on our test molecules r²SCAN's 2p shifts of Al, Si, P and S were on average 6 to 7% larger than all-electron PySCF's, by up to 0.6 eV, and some metals' were off by as large a share or more. A small shift whose initial- and final-state parts nearly cancel can be off by a larger one. A member with unlike atoms of an element gives the sort that its note names. Unless the quantity names an element, that atom can be of another element from one member to the next, as the one that binds comes first. Outside metals each face has its own zero, its vacuum level, so a change of binding energy between faces includes that of their potentials, and spectra wouldn't show it as it stands. Members can differ in their site and coverage, and their own records have the known errors."], "members": [{"member": "bare α-Al₂O₃(0001)", "note": "2p3/2 of S in SH, bonded to H, and to Al of the surface; its sort is unchecked against measurements", "r²SCAN": 166.95, "HSE06": 166.94, "PBEsol": 167.03}, {"member": "bare α-Al₂O₃(1-102)", "note": "2p3/2 of S in SH, bonded to H, and to Al of the surface; its sort is unchecked against measurements", "r²SCAN": 167.04, "HSE06": 167.01, "PBEsol": 167.12}, {"member": "bare amorphous Al₂O₃", "note": "2p3/2 of S in SH, bonded to H, and to Al of the surface; its sort is unchecked against measurements", "r²SCAN": 167.66, "HSE06": 167.67, "PBEsol": 167.7}], "agreement": {"margin": 0.1, "all methods": {"on_each_member's_sign": {"agree": 3, "disagree": 0}, "on_each_pair's_order": {"agree": 2, "disagree": 0, "too_close_to_tell": 1}}, "HSE06 against r²SCAN": {"on_each_member's_sign": {"agree": 3, "disagree": 0}, "on_each_pair's_order": {"agree": 2, "disagree": 0, "too_close_to_tell": 1}, "mean_difference": -0.01, "mean_absolute_difference_as_percent_of_the_mean_size": 0.0, "mean_absolute_difference_in_changes_between_members_as_percent_of_their_mean_size": 5.6}, "PBEsol against r²SCAN": {"on_each_member's_sign": {"agree": 3, "disagree": 0}, "on_each_pair's_order": {"agree": 2, "disagree": 0, "too_close_to_tell": 1}, "mean_difference": 0.0667, "mean_absolute_difference_as_percent_of_the_mean_size": 0.0, "mean_absolute_difference_in_changes_between_members_as_percent_of_their_mean_size": 5.6}}}, {"quantity": "shift from free H2S's S bonded to 2 H, in eV", "methods_and_checks": ["Plane-wave PAW DFT in VASP 6.6.1, as the difference of total energies with and without a core hole, corrected on a surface for the hole's periodic images. Each functional takes the same structure, which r²SCAN+rVV10 in our DFT code relaxed, mostly from a learned potential's proposal. Each element's binding energies are tied to one measured line, so the functionals' agreement on their size shows little, and it's their changes between members that test them. The runs have a frozen core, and on our test molecules r²SCAN's 2p shifts of Al, Si, P and S were on average 6 to 7% larger than all-electron PySCF's, by up to 0.6 eV, and some metals' were off by as large a share or more. A small shift whose initial- and final-state parts nearly cancel can be off by a larger one. A member with unlike atoms of an element gives the sort that its note names. Unless the quantity names an element, that atom can be of another element from one member to the next, as the one that binds comes first. Outside metals each face has its own zero, its vacuum level, so a change of binding energy between faces includes that of their potentials, and spectra wouldn't show it as it stands. Members can differ in their site and coverage, and their own records have the known errors."], "members": [{"member": "bare α-Al₂O₃(0001)", "note": "2p3/2 of S in SH, bonded to H, and to Al of the surface; counted from free H2S's S bonded to 2 H; its sort is unchecked against measurements", "r²SCAN": -3.25, "HSE06": -3.26, "PBEsol": -3.17}, {"member": "bare α-Al₂O₃(1-102)", "note": "2p3/2 of S in SH, bonded to H, and to Al of the surface; counted from free H2S's S bonded to 2 H; its sort is unchecked against measurements", "r²SCAN": -3.16, "HSE06": -3.19, "PBEsol": -3.08}, {"member": "bare amorphous Al₂O₃", "note": "2p3/2 of S in SH, bonded to H, and to Al of the surface; counted from free H2S's S bonded to 2 H; its sort is unchecked against measurements", "r²SCAN": -2.54, "HSE06": -2.53, "PBEsol": -2.5}], "agreement": {"margin": 0.1, "all methods": {"on_each_member's_sign": {"agree": 3, "disagree": 0}, "on_each_pair's_order": {"agree": 2, "disagree": 0, "too_close_to_tell": 1}}, "HSE06 against r²SCAN": {"on_each_member's_sign": {"agree": 3, "disagree": 0}, "on_each_pair's_order": {"agree": 2, "disagree": 0, "too_close_to_tell": 1}, "mean_difference": -0.01, "mean_absolute_difference_as_percent_of_the_mean_size": 0.6, "mean_absolute_difference_in_changes_between_members_as_percent_of_their_mean_size": 5.6}, "PBEsol against r²SCAN": {"on_each_member's_sign": {"agree": 3, "disagree": 0}, "on_each_pair's_order": {"agree": 2, "disagree": 0, "too_close_to_tell": 1}, "mean_difference": 0.0667, "mean_absolute_difference_as_percent_of_the_mean_size": 2.2, "mean_absolute_difference_in_changes_between_members_as_percent_of_their_mean_size": 5.6}}}, {"quantity": "shift from the substrate's own line, of a surface atom that the species has changed, in eV", "methods_and_checks": ["Plane-wave PAW DFT in VASP 6.6.1, as the difference of total energies with and without a core hole, corrected on a surface for the hole's periodic images. Each functional takes the same structure, which r²SCAN+rVV10 in our DFT code relaxed, mostly from a learned potential's proposal. Each element's binding energies are tied to one measured line, so the functionals' agreement on their size shows little, and it's their changes between members that test them. The runs have a frozen core, and on our test molecules r²SCAN's 2p shifts of Al, Si, P and S were on average 6 to 7% larger than all-electron PySCF's, by up to 0.6 eV, and some metals' were off by as large a share or more. A small shift whose initial- and final-state parts nearly cancel can be off by a larger one. A member with unlike atoms of an element gives the sort that its note names. Unless the quantity names an element, that atom can be of another element from one member to the next, as the one that binds comes first. Outside metals each face has its own zero, its vacuum level, so a change of binding energy between faces includes that of their potentials, and spectra wouldn't show it as it stands. Members can differ in their site and coverage, and their own records have the known errors."], "members": [{"member": "bare α-Al₂O₃(0001)", "note": "2p3/2 of surface Al bonded to 3 O, and to S of the species; its sort is unchecked against measurements", "r²SCAN": -0.3, "HSE06": -0.25, "PBEsol": -0.19}, {"member": "bare α-Al₂O₃(1-102)", "note": "2p3/2 of surface Al bonded to 5 O, and to S of the species; its sort is unchecked against measurements", "r²SCAN": -0.18, "HSE06": -0.13, "PBEsol": -0.15}, {"member": "bare amorphous Al₂O₃", "note": "2p3/2 of surface Al bonded to 3 O, and to S of the species; its sort is unchecked against measurements", "r²SCAN": -0.43, "HSE06": -0.43, "PBEsol": -0.36}], "agreement": {"margin": 0.1, "all methods": {"on_each_member's_sign": {"agree": 3, "disagree": 0}, "on_each_pair's_order": {"agree": 2, "disagree": 0, "too_close_to_tell": 1}}, "HSE06 against r²SCAN": {"on_each_member's_sign": {"agree": 3, "disagree": 0}, "on_each_pair's_order": {"agree": 3, "disagree": 0}, "mean_difference": 0.0333, "mean_absolute_difference_as_percent_of_the_mean_size": 11.0, "mean_absolute_difference_in_changes_between_members_as_percent_of_their_mean_size": 20.0}, "PBEsol against r²SCAN": {"on_each_member's_sign": {"agree": 3, "disagree": 0}, "on_each_pair's_order": {"agree": 2, "disagree": 0, "too_close_to_tell": 1}, "mean_difference": 0.07, "mean_absolute_difference_as_percent_of_the_mean_size": 23.1, "mean_absolute_difference_in_changes_between_members_as_percent_of_their_mean_size": 32.0}}}]}